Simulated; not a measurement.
{"material": "amorphous Hf oxynitride with 31% N", "nominal_atomic_percent": {"Hf": 36.61, "N": 19.65, "O": 43.74}, "how_its_cells_were_made": "The learned potential PET-MAD-S 1.6 cooled 6 melts of about 102 atoms (starting temperature 4300 to 4500 K) at 95 to 300 K/ps, with its pressure corrected to DFT's, to 45% of their starting temperature, and then to 300 K in a few ps. VASP, in r²SCAN+rVV10 without spin, then relaxed each glass's atoms and volume at 0 K. Springs kept the hot anions from pairing. So fast a quench leaves more disorder than a real glass has, and the composition may really crystallise or unmix.", "cell": "Number 6 of 6. One cell's values scatter about the glass's.", "atoms_in_the_cell": {"Hf": 37, "N": 20, "O": 44}, "structure": {"method": "A learned potential's quench, last relaxed in r²SCAN+rVV10 by our DFT code.", "cubic_cell_side_angstrom": 10.833, "positions_angstrom": {"Hf": [[5.37, 8.67, 5.12], [10.72, 6.42, 3.13], [8.81, 3.49, 4.47], [1.24, 4.36, 0.16], [5.04, 0.56, 7.68], [9.76, 7.56, 6.05], [1.16, 0.92, 0.39], [4.09, 3.3, 5.09], [1.2, 9.24, 2.4], [9.62, 7.42, 10.73], [6.7, 9.29, 10.61], [4.34, 6.06, 7.02], [7.95, 9.96, 7.76], [8.56, 4.33, 10.82], [8.03, 1.24, 10.1], [2.76, 0.41, 4.68], [10.33, 0.19, 5.11], [4.66, 6.04, 10.76], [0.1, 10.2, 8.25], [1.86, 2.2, 7.75], [6.31, 3.52, 7.5], [7.14, 6.9, 8.5], [9.14, 1.02, 2.08], [1.35, 7.24, 8.75], [3.47, 6.01, 3.28], [3.95, 2.6, 10.55], [9.39, 2.45, 7.44], [2.24, 8.13, 5.69], [6.95, 0.82, 4.86], [6.25, 3.41, 2.25], [7.72, 9.11, 3.01], [3.38, 9.62, 10.35], [6.96, 5.91, 5.19], [7.05, 6.29, 2.1], [0.99, 3.34, 3.35], [4.59, 0.35, 2.15], [1.13, 5.05, 6.17]], "N": [[6.45, 4.87, 0.73], [8.86, 1.63, 5.67], [8.17, 8.56, 9.24], [6.02, 10.15, 3.63], [2.41, 6.51, 7.12], [10.5, 4.63, 4.56], [9.65, 9.56, 6.54], [5.44, 4.7, 5.99], [9.15, 0.63, 8.48], [8.01, 6.84, 6.64], [7.55, 4.82, 3.53], [4.16, 1.61, 3.8], [8.82, 10.59, 3.76], [3.28, 0.77, 0.41], [5.89, 1.98, 6.27], [6.57, 0.04, 9.2], [2.44, 4.48, 4.4], [3.94, 7.07, 4.94], [6.59, 7.48, 3.9], [3.36, 4.55, 0.22]], "O": [[8.09, 3.97, 6.5], [4.82, 6.69, 1.82], [5.51, 5.33, 8.65], [3.01, 10.15, 2.89], [10.49, 8.02, 1.68], [5.59, 7.61, 6.99], [3.65, 9.65, 5.62], [2.03, 2.81, 9.67], [8.01, 2.57, 0.93], [0.7, 6.93, 5.04], [5.36, 2.03, 1.12], [7.34, 2.11, 3.39], [1.43, 0.47, 9.19], [0.46, 6.17, 10.29], [1.45, 8.91, 7.42], [7.87, 3.01, 8.99], [0.25, 0.21, 2.25], [4.94, 9.54, 0.77], [10.79, 8.6, 9.53], [9.9, 2.62, 2.99], [8.5, 5.94, 9.61], [10.73, 6.38, 7.43], [1.44, 2.64, 1.45], [0.84, 5.0, 2.04], [4.89, 2.36, 8.78], [10.3, 3.58, 10.37], [5.78, 7.62, 9.92], [0.3, 3.51, 7.33], [3.24, 1.26, 6.56], [1.13, 1.61, 4.51], [1.1, 9.67, 4.59], [9.09, 5.78, 1.38], [7.75, 8.02, 1.18], [2.85, 3.82, 6.87], [0.38, 1.0, 6.92], [6.39, 10.17, 6.41], [4.81, 4.32, 3.33], [1.6, 9.65, 0.51], [7.64, 10.64, 1.1], [3.06, 7.5, 9.95], [9.88, 0.85, 0.16], [3.88, 10.08, 8.54], [1.88, 7.32, 2.9], [9.23, 7.58, 4.01]]}}, "density": {"method": "The volume that VASP's r²SCAN+rVV10 gave after the learned potential's quench.", "known_error": "It was 4% from the measured density (root mean square) in 45 oxide glasses and dense films.", "g_per_cm3": 9.91}, "thermal_conductivity": {"method": "Calculated by the harmonic theory of Allen and Feldman, in r²SCAN+rVV10 without spin, by our plane-wave PAW DFT code. That relaxed the cell's atoms again at its volume, to 0.003 eV/Å, and found its force constants by perturbation theory, at 500 eV and Γ. They were interpolated to 4×4×4 wavevectors, with the long-ranged forces of the Born charges. A mode's diffusivity sums its couplings to the others by the heat flux, and we gave that sum's delta function a Gaussian's standard deviation of 1.1 meV, which is four spacings of the lower half of the modes. The modes have Bose–Einstein statistics, and the structure is frozen at every temperature. Anharmonicity, the long free paths of sound waves, any electrons' heat and a film's interfaces are left out.", "known_error": "It usually reads low, and it failed its check on films. For about 55 bulk oxide glasses at room temperature, it gave a median 0.8 of the measured value, and 0.65 to 1.1 for eight in ten. About a quarter of those were measured as diffusivities, which we multiplied by our own heat capacities. For 19 oxide and nitride films the median was 0.8 too, but that range was 0.5 to 1.6, and it predicted the changes between one laboratory's films no better than assuming none. In–Zn and In–Ga–Zn oxides read 0.45 to 0.75, and no oxide of Hf or Zr could be checked. Other temperatures are nearly unchecked, and the cold values can be much lower still, as Si₃N₄'s was at 100 K.", "at_300_k_w_per_m_k": 0.853, "along_x_y_and_z_at_300_k_w_per_m_k": [0.804, 0.927, 0.828], "by_temperature_w_per_m_k": {"100 K": 0.431, "150 K": 0.584, "200 K": 0.702, "250 K": 0.79, "300 K": 0.853, "400 K": 0.933, "500 K": 0.978, "600 K": 1.01}}, "dielectric_response": {"method": "Perturbation theory in r²SCAN+rVV10 by our DFT code, on a shifted 2×2×2 mesh, with the ions' part from the harmonic modes at Γ. One soft mode can dominate that part in a cell.", "known_error": "These weren't themselves checked against measurements. In 356 oxide cells both constants were a median 2% above those of a method in VASP, whose static constant erred by about 25% against measured oxides. That one was 1.6 to 1.8 times too high for five of nine films with much La or Zr, and only 0.4 to 0.6 of the four highest measured constants, those of Nb₂O₅, SrTa₂O₆, LaLuO₃ and a bismuth borate.", "electronic_dielectric_constant": 5.4, "static_dielectric_constant": 27.5, "mean_born_charges_e": {"Hf": 4.97, "N": -3.27, "O": -2.69}}, "notes_on_the_results": {"remarks": ["1 of the 6 melts showed Bragg peaks at first, and ended amorphous only when cooled again, faster."]}, "run_times": ["r²SCAN+rVV10 relaxation, perturbation theory with a field and Allen–Feldman sums in our DFT code (101 atoms): 1,171 s on 16 vCPUs (AMD EPYC)."]}